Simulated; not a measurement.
{"formula": "Pd8In2Sn", "space_group": "Immm", "property": "orbital make-up of the electronic states", "method": {"name": "r²SCAN, with Löwdin's projections of the states", "program": "our DFT code", "known_error": "In our tests on 61 crystals, our DFT code and VASP agreed within 0.05 eV on a centre and 1 point on a share nine times in ten, but another choice of orbitals often changes a share by 10 to 60% of itself, and typically moves a centre by 0.1 eV, or by 0.3 for an early metal's d and 0.7 for a metal's p."}, "notes": ["Our DFT code projects the states on free atoms' orbitals, made orthogonal by Löwdin's method, and our own script averages over energy, so counts and shares are approximate.", "A shell's centre is the mean energy of the middle 80% of its filled states, over all its element's atoms, and its marks are the means around their 10% and 90% points. Its count includes its share of the bonds, so a formally empty shell has one too.", "Energies are from the Fermi level, and states are counted down to −12 eV, or −17 for In 5s, In 5p, Sn 5s and Sn 5p. A shell may have gaps between its marks, so its centre is a mean and needn't be a level. Weight in a distant band can pull a mark far out, and the centre too.", "Densities of states are of both spins, and are converged to about 5%, except beside narrow peaks and in dips. Those at the Fermi level are averaged over about 0.1 eV, so beside a steep edge they take in its tail.", "The rest of the states lies in shells that aren't named, such as most elements' outer s, or in no orbital, as between the atoms. Most metals' empty p shells aren't projected on, so their neighbours' counts and shares take in part of that weight.", "These states are calculated without spin–orbit coupling, which would split In 5p and Sn 5p."], "values": {"filled_shells": {"Pd 4d": {"electrons_per_atom": 9.4, "centre_eV": -2.66, "lower_mark_eV": -4.5, "upper_mark_eV": -1.0}, "In 5s": {"electrons_per_atom": 1.2, "centre_eV": -5.94, "lower_mark_eV": -7.4, "upper_mark_eV": -1.4}, "In 5p": {"electrons_per_atom": 1.9, "centre_eV": -3.22, "lower_mark_eV": -5.4, "upper_mark_eV": -0.6}, "Sn 5s": {"electrons_per_atom": 1.3, "centre_eV": -8.06, "lower_mark_eV": -9.4, "upper_mark_eV": -1.7}, "Sn 5p": {"electrons_per_atom": 2.4, "centre_eV": -4.14, "lower_mark_eV": -5.5, "upper_mark_eV": -1.0}}, "states_at_the_fermi_level_per_eV_per_atom": 0.32, "mean_states_per_eV_per_atom_in_ranges_from_the_fermi_level": {"−1.5 to 0 eV": 1.06, "−0.3 to 0 eV": 0.37, "0 to 0.3 eV": 0.3, "0 to 1.5 eV": 0.32}, "shares_at_the_fermi_level_percent": {"Pd 4d": 51, "In 5p": 19, "Sn 5p": 9, "In 5s": 5, "Sn 5s": 2, "the rest": 14}, "states_at_the_fermi_level_per_eV_per_atom_of_its_element": {"Pd 4d": 0.22, "In 5s": 0.08, "In 5p": 0.33, "Sn 5s": 0.083, "Sn 5p": 0.32}}, "structure": {"cell": {"a": 4.102, "b": 7.428, "c": 12.226}, "sites": [["Pd", "4g", 0, 0.2584, 0], ["Pd", "4i", 0, 0, 0.166], ["Pd", "8l", 0, 0.2462, 0.3364], ["In", "4j", 0.5, 0, 0.3335], ["Sn", "2b", 0, 0.5, 0.5]], "relaxed_in": "r²SCAN", "starting_structure": "a calculated one from the Alexandria database"}, "ground_state": {"method": "r²SCAN", "program": "our DFT code", "energy_above_hull_meV_per_atom": 58, "magnetic_order": "none"}, "notes_on_the_results": {"notes": ["Within 1.5 eV of the Fermi level the density of states, per eV and atom and averaged over about 0.1 eV, is highest (2.12) at −1.35 eV. Within 1.5 eV of the Fermi level it is lowest (0.26) at +0.45 eV."]}, "run_times": {"this_property": ["Our DFT code, r²SCAN single point with density of states (11 atoms, 9×9×9 k-mesh, 17×17×17 k-mesh for the density of states): 2.0 min on 16 vCPUs (Intel Xeon)."]}}